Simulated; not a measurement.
{"formula": "Hf6InSn", "space_group": "P4/mmm", "property": "Bader charges", "method": {"name": "r²SCAN, with Bader's analysis of the density", "program": "our DFT code", "known_error": "In our tests on over 100 crystals, our DFT code's and VASP's mean charges of an element differed by 0.01 e in the median, and by about 0.3 e at most, in perchlorates, where our DFT code's match a calculation with all the electrons."}, "notes": ["A Bader charge is not an oxidation state: in a salt it's usually smaller, and in an alloy it also counts how the atoms share the space.", "Our own script averages the atoms' charges, and gives any maximum of the density on a bond between two like atoms of a non-metal or metalloid to those atoms.", "Electrons between the atoms, as in an electride, count as an atom's unless the density has a maximum there.", "The values leave out spin–orbit coupling."], "values": {"mean_charges_e": {"Hf": 0.47, "In": -1.31, "Sn": -1.51}, "mean_basin_volumes_Å3": {"Hf": 19.6, "In": 26.4, "Sn": 28.1}}, "structure": {"cell": {"a": 4.414, "c": 8.836}, "sites": [["Hf", "1a", 0, 0, 0], ["Hf", "1b", 0, 0, 0.5], ["Hf", "4i", 0, 0.5, 0.2506], ["In", "1c", 0.5, 0.5, 0], ["Sn", "1d", 0.5, 0.5, 0.5]], "relaxed_in": "r²SCAN", "starting_structure": "a calculated one from the Alexandria database"}, "ground_state": {"method": "r²SCAN", "program": "our DFT code", "energy_above_hull_meV_per_atom": 15, "magnetic_order": "none"}, "run_times": {"this_property": ["Our DFT code, r²SCAN single point with Bader charges (8 atoms, 512 k-points): 32 s on 4 vCPUs (AMD EPYC)."]}}